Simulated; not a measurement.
{"formula": "LiMg(NH3)2(BH4)3", "space_group": "P6_3/m", "property": "spontaneous polarisation and its reversal", "method": {"name": "the symmetry of the structure as r²SCAN relaxed it, within 0.03 Å", "program": "dft", "known_error": "A shallow polar well can be lost in this method, as that of SbSI, a real ferroelectric, was in our tests."}, "notes": ["The remaining notes are on the crystal's structure and ground state.", "The gap in r²SCAN is typically 20 to 30% too narrow, by our tests."], "structure": {"cell": {"a": 7.778, "c": 7.845}, "sites": [["Li", "2b", 0, 0, 0], ["Mg", "2c", "1/3", "2/3", 0.25], ["B", "6h", 0.0567, 0.3061, 0.25], ["N", "4f", "1/3", "2/3", 0.5205], ["H", "6h", 0.0313, 0.4496, 0.25], ["H", "6h", 0.1247, 0.7674, 0.25], ["H", "12i", 0.0221, 0.7881, 0.6216], ["H", "12i", 0.227, 0.6921, 0.5698]], "relaxed_in": "r²SCAN", "starting_structure": "a calculated one from the Open Quantum Materials Database"}, "values": {"spontaneous_polarisation_μC_per_cm2": 0}, "ground_state": {"method": "r²SCAN", "program": "dft", "energy_above_hull_meV_per_atom": 0, "magnetic_order": "none"}, "notes_on_the_results": {"notes": ["The polar starting structure relaxes into one that isn't polar, and so has nothing to reverse.", "The remaining notes are on the crystal's structure and ground state.", "The crystal's relaxation began in space group P6_3 with 50 atoms in the primitive cell, and ended within 0.03 Å of the higher symmetry of space group P6_3/m."]}}